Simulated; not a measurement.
{"formula": "TaO(AsO4)", "space_group": "P4/n", "property": "orbital make-up of the electronic states", "method": {"name": "r²SCAN, with Löwdin's projections of the states", "program": "our DFT code", "known_error": "In our tests on 61 crystals, our DFT code and VASP agreed within 0.05 eV on a centre and 1 point on a share nine times in ten, but another choice of orbitals often changes a share by 10 to 60% of itself, and typically moves a centre by 0.1 eV, or by 0.3 for an early metal's d and 0.7 for a metal's p."}, "notes": ["Our DFT code projects the states on free atoms' orbitals, made orthogonal by Löwdin's method, and our own script averages over energy, so counts and shares are approximate.", "A shell's centre is the mean energy of the middle 80% of its filled states, over all its element's atoms, and its marks are the means around their 10% and 90% points. Its count includes its share of the bonds, so a formally empty shell has one too.", "What a shell has below the lowest energy that is counted, as in the 2s bands of N, O and F, is left out, so its count can be short.", "Energies are from the valence-band top, and states are counted down to −12 eV, or −17 for As 4s. A shell may have gaps between its marks, so its centre is a mean and needn't be a level. Weight in a distant band can pull a mark far out, and the centre too.", "The shares of the highest filled and the lowest empty state are means over any states that are degenerate with them. Those within 0.3 eV can differ, since a flatter band nearby can outweigh that state.", "The rest of the states lies in shells that aren't named, such as most elements' outer s, or in no orbital, as between the atoms. Most metals' empty p shells aren't projected on, so their neighbours' counts and shares take in part of that weight.", "These states are calculated without spin–orbit coupling, which would split Ta 5d.", "The remaining notes are on the crystal's structure and ground state.", "In a wide-gap oxide of Ti, V, Nb, Ta, Mo or W, the gap in r²SCAN is typically 0 to 15% below the measured edge of absorption, by our tests."], "caution": "The crystal's structure or ground state is in some doubt; see the notes after the results.", "values": {"filled_shells": {"Ta 5d": {"electrons_per_atom": 2.3, "centre_eV": -3.49, "lower_mark_eV": -6.7, "upper_mark_eV": -1.4}, "As 4s": {"electrons_per_atom": 0.5, "centre_eV": -8.96, "lower_mark_eV": -9.4, "upper_mark_eV": -7.8}, "As 4p": {"electrons_per_atom": 1.1, "centre_eV": -5.17, "lower_mark_eV": -6.2, "upper_mark_eV": -2.4}, "O 2p": {"electrons_per_atom": 4.9, "centre_eV": -2.39, "lower_mark_eV": -5.9, "upper_mark_eV": -0.4}}, "shares_within_0.3_eV_of_the_valence_band_top_percent": {"O 2p": 96, "Ta 5d": 2, "the rest": 1}, "shares_within_0.3_eV_of_the_conduction_band_bottom_percent": {"Ta 5d": 53, "As 4s": 19, "O 2p": 16, "the rest": 12}, "shares_of_the_highest_filled_state_percent": {"O 2p": 97, "Ta 5d": 2, "the rest": 1}, "shares_of_the_lowest_empty_state_percent": {"Ta 5d": 52, "As 4s": 21, "O 2p": 13, "the rest": 14}}, "structure": {"origin_choice": 2, "cell": {"a": 6.61, "c": 3.969}, "sites": [["Ta", "2c", 0.25, 0.25, 0.2747], ["As", "2a", 0.25, 0.75, 0], ["O", "2c", 0.25, 0.25, 0.7348], ["O", "8g", 0.0458, 0.7004, 0.7638]], "relaxed_in": "r²SCAN", "starting_structure": "a calculated one from the Open Quantum Materials Database"}, "ground_state": {"method": "r²SCAN", "program": "our DFT code", "energy_above_hull_meV_per_atom": 15, "magnetic_order": "none"}, "notes_on_the_results": {"notes": ["The remaining notes are on the crystal's structure and ground state.", "The crystal lies 15 meV per atom above another structure of this formula, one from our own calculations in space group Cmc2_1."]}, "run_times": {"this_property": ["Our DFT code, r²SCAN single point with density of states (14 atoms, 112 k-points, 1,134-point k-mesh for the density of states): 15 s on 16 vCPUs (AMD EPYC)."]}}